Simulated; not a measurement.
{"material": "amorphous Nd₂Si₂O₇ on GaN", "family": "amorphous insulators on GaN and silicon carbide", "design": {"channel": "GaN", "host": "Si", "guest": "Nd", "share": 0.5, "nitrogen": 0}, "what": "one periodic stack of amorphous Nd₂Si₂O₇ and GaN(0001), with two interfaces", "formula": "Ga120Nd20H18N120O79Si20", "method": "Quenched from the melt with the learned potential PET-MAD, and partly relaxed in r²SCAN (our DFT code) with the channel's inner planes held. The barriers use this stack's line-up, HSE06 edges for the channel, and dielectric-dependent PBE0 edges for the vibrating glass. The channel is two mirrored halves, whose backs are capped with hydrogen and face each other across a gap.", "check_against_measurements": {"summary": "Barriers for holes were compared with 18 photoemission values from three groups, mostly of simple oxides on GaN. A change of insulator within one group's values was 0.63 eV off, against 1.03 eV for predicting no change, but among the metal oxides alone it was hardly better than predicting no change. Barriers for electrons failed the same check (1.6 eV off, no better than no change), and oxynitrides, the interface's own dipole and the other properties are unchecked.", "properties": {"barrier for holes": {"bar": "missed, with an error in a change of 0.63 eV, where 0.5 was allowed and predicting no change gives 1.03", "least_change_taken_as_resolved": "0.65 eV"}}, "failed": {"barrier for electrons": "an error in a change of 1.63 eV, against a bar of 0.50 and 1.60 for predicting no change"}}, "known_limit": "Against 12 measured cases on GaN and SiC, ten of this method's conduction edges were within about 0.8 eV, as often high as low. MgO's was about 3 eV too low, and that of an oxide of Al and Ti 1.5 eV too high. So a change in the barrier for electrons between insulators was no better than predicting none. Where our DFT code holds a lanthanide's 4f shell in the core, it uses pslibrary's PAW files with an added f projector. That projector was set by agreement with VASP, so a repeat in VASP isn't wholly independent.", "caveats": ["The learned potential treated Nd as La. DFT has Nd with its 4f shell in the core, so the edges leave out any 4f levels.", "By our own rule, a cell is partly crystallised if its cations' strongest Bragg peak is over half a perfect crystal's. Glassy ones have 0.15 to 0.4 of it, and some lie between.", "The hybrid's gaps of these glasses can miss those of real films by about 2 eV either way. Silica's is 9.9 eV against a measured 8.9 (Afanas'ev and Stesmans, 2000), and MgO's barriers on GaN are 2.3 eV for holes and 0.1 for electrons, against a measured 1.2 and 2.8 (Supardan and colleagues, 2019)."], "against_photoemission": "This very pair wasn't compared. In the check's SiO₂ on GaN, the barrier for holes is within 0.1 eV of the median of 2 series of measurements (whose values span 1.2 eV). This design may miss by another amount.", "quench_ps": 13.8, "partly_crystallised": false, "strongest_bragg_peak_of_the_cations": 0.194, "barriers_ev": {"electrons": 2.455, "holes": 1.081}, "r2scan_gap_at_one_k_point_ev": 2.284, "largest_force_left_ev_angstrom": 0.097, "structure_from_learned_potential": {"lattice_angstrom": [[9.567, 5.524, 0.0], [-9.567, 5.524, 0.0], [0.0, 0.0, 46.972]], "sites_fractional": [["Ga", 0.9978, 0.5011, 0.5973], ["Ga", 0.1706, 0.8262, 0.5976], ["Ga", 0.9962, 0.993, 0.5967], ["Ga", 0.1654, 0.3319, 0.5971], ["Ga", 0.3331, 0.6577, 0.5931], ["Ga", 0.3242, 0.1603, 0.5998], ["Ga", 0.5011, 0.499, 0.5976], ["Ga", 0.6646, 0.8287, 0.595], ["Ga", 0.4996, 0.9948, 0.5975], ["Ga", 0.6636, 0.3283, 0.5987], ["Ga", 0.8313, 0.6605, 0.5938], ["Ga", 0.8308, 0.1575, 0.599], ["N", 0.1659, 0.6616, 0.5823], ["N", 0.3326, 0.9991, 0.585], ["N", 0.1624, 0.1622, 0.5842], ["N", 0.3347, 0.4924, 0.5825], ["N", 0.5001, 0.8309, 0.5823], ["N", 0.4937, 0.3267, 0.5859], ["N", 0.6643, 0.6619, 0.582], ["N", 0.8324, 0.9949, 0.5831], ["N", 0.6655, 0.162, 0.585], ["N", 0.8275, 0.4917, 0.583], ["N", 0.0037, 0.8284, 0.5841], ["N", 0.9956, 0.3301, 0.5848], ["Ga", 0.1658, 0.6661, 0.5413], ["Ga", 0.3333, 0.0004, 0.5426], ["Ga", 0.1667, 0.1664, 0.5423], ["Ga", 0.3338, 0.4984, 0.5413], ["Ga", 0.5005, 0.8338, 0.5412], ["Ga", 0.499, 0.3323, 0.543], ["Ga", 0.6657, 0.6658, 0.5411], ["Ga", 0.8336, 0.0001, 0.5418], ["Ga", 0.667, 0.1662, 0.5428], ["Ga", 0.8325, 0.4979, 0.5417], ["Ga", 0.0012, 0.8332, 0.542], ["Ga", 0.9991, 0.3329, 0.5427], ["N", 0.0, 0.5, 0.5284], ["N", 0.1667, 0.8333, 0.5284], ["N", 0.0, 0.0, 0.5284], ["N", 0.1667, 0.3333, 0.5284], ["N", 0.3333, 0.6667, 0.5284], ["N", 0.3333, 0.1667, 0.5284], ["N", 0.5, 0.5, 0.5284], ["N", 0.6667, 0.8333, 0.5284], ["N", 0.5, 0.0, 0.5284], ["N", 0.6667, 0.3333, 0.5284], ["N", 0.8333, 0.6667, 0.5284], ["N", 0.8333, 0.1667, 0.5284], ["Ga", 0.0, 0.5, 0.4867], ["Ga", 0.1667, 0.8333, 0.4867], ["Ga", 0.0, 0.0, 0.4867], ["Ga", 0.1667, 0.3333, 0.4867], ["Ga", 0.3333, 0.6667, 0.4867], ["Ga", 0.3333, 0.1667, 0.4867], ["Ga", 0.5, 0.5, 0.4867], ["Ga", 0.6667, 0.8333, 0.4867], ["Ga", 0.5, 0.0, 0.4867], ["Ga", 0.6667, 0.3333, 0.4867], ["Ga", 0.8333, 0.6667, 0.4867], ["Ga", 0.8333, 0.1667, 0.4867], ["N", 0.1667, 0.6667, 0.4731], ["N", 0.3333, 1.0, 0.4731], ["N", 0.1667, 0.1667, 0.4731], ["N", 0.3333, 0.5, 0.4731], ["N", 0.5, 0.8333, 0.4731], ["N", 0.5, 0.3333, 0.4731], ["N", 0.6667, 0.6667, 0.4731], ["N", 0.8333, 1.0, 0.4731], ["N", 0.6667, 0.1667, 0.4731], ["N", 0.8333, 0.5, 0.4731], ["N", 0.0, 0.8333, 0.4731], ["N", 1.0, 0.3333, 0.4731], ["Ga", 0.1667, 0.6667, 0.4315], ["Ga", 0.3333, 1.0, 0.4315], ["Ga", 0.1667, 0.1667, 0.4315], ["Ga", 0.3333, 0.5, 0.4315], ["Ga", 0.5, 0.8333, 0.4315], ["Ga", 0.5, 0.3333, 0.4315], ["Ga", 0.6667, 0.6667, 0.4315], ["Ga", 0.8333, 1.0, 0.4315], ["Ga", 0.6667, 0.1667, 0.4315], ["Ga", 0.8333, 0.5, 0.4315], ["Ga", 0.0, 0.8333, 0.4315], ["Ga", 1.0, 0.3333, 0.4315], ["N", 0.0, 0.5, 0.4178], ["N", 0.1667, 0.8333, 0.4178], ["N", 0.0, 0.0, 0.4178], ["N", 0.1667, 0.3333, 0.4178], ["N", 0.3333, 0.6667, 0.4178], ["N", 0.3333, 0.1667, 0.4178], ["N", 0.5, 0.5, 0.4178], ["N", 0.6667, 0.8333, 0.4178], ["N", 0.5, 0.0, 0.4178], ["N", 0.6667, 0.3333, 0.4178], ["N", 0.8333, 0.6667, 0.4178], ["N", 0.8333, 0.1667, 0.4178], ["Ga", 0.0, 0.5, 0.3762], ["Ga", 0.1667, 0.8333, 0.3762], ["Ga", 0.0, 0.0, 0.3762], ["Ga", 0.1667, 0.3333, 0.3762], ["Ga", 0.3333, 0.6667, 0.3762], ["Ga", 0.3333, 0.1667, 0.3762], ["Ga", 0.5, 0.5, 0.3762], ["Ga", 0.6667, 0.8333, 0.3762], ["Ga", 0.5, 0.0, 0.3762], ["Ga", 0.6667, 0.3333, 0.3762], ["Ga", 0.8333, 0.6667, 0.3762], ["Ga", 0.8333, 0.1667, 0.3762], ["N", 0.1667, 0.6667, 0.3625], ["N", 0.3333, 1.0, 0.3625], ["N", 0.1667, 0.1667, 0.3625], ["N", 0.3333, 0.5, 0.3625], ["N", 0.5, 0.8333, 0.3625], ["N", 0.5, 0.3333, 0.3625], ["N", 0.6667, 0.6667, 0.3625], ["N", 0.8333, 1.0, 0.3625], ["N", 0.6667, 0.1667, 0.3625], ["N", 0.8333, 0.5, 0.3625], ["N", 0.0, 0.8333, 0.3625], ["N", 1.0, 0.3333, 0.3625], ["H", 0.3333, 1.0, 0.3408], ["H", 0.1667, 0.1667, 0.3408], ["H", 0.3333, 0.5, 0.3408], ["H", 0.5, 0.8333, 0.3408], ["H", 0.6667, 0.6667, 0.3408], ["H", 0.6667, 0.1667, 0.3408], ["H", 0.8333, 0.5, 0.3408], ["H", 0.0, 0.8333, 0.3408], ["H", 1.0, 0.3333, 0.3408], ["Ga", 0.9848, 0.4853, 0.9997], ["Ga", 0.1607, 0.8377, 0.9994], ["Ga", 0.9865, 0.9931, 0.9998], ["Ga", 0.1628, 0.331, 0.9977], ["Ga", 0.3261, 0.6636, 1.0], ["Ga", 0.3314, 0.1649, 0.0043], ["Ga", 0.4979, 0.4983, 0.0003], ["Ga", 0.6579, 0.8273, 0.002], ["Ga", 0.4943, 0.9969, 0.0006], ["Ga", 0.6609, 0.3299, 0.0025], ["Ga", 0.8304, 0.6643, 0.9963], ["Ga", 0.8226, 0.1597, 0.0017], ["N", 0.1548, 0.6606, 0.0109], ["N", 0.3296, 0.9964, 0.0147], ["N", 0.1588, 0.1625, 0.0124], ["N", 0.3287, 0.4974, 0.0124], ["N", 0.4917, 0.829, 0.0147], ["N", 0.4959, 0.3335, 0.0159], ["N", 0.6647, 0.6638, 0.013], ["N", 0.8236, 0.995, 0.0143], ["N", 0.6587, 0.1622, 0.0149], ["N", 0.8283, 0.4983, 0.0134], ["N", 0.992, 0.8307, 0.0134], ["N", 0.9953, 0.3261, 0.0132], ["Ga", 0.1649, 0.6661, 0.0544], ["Ga", 0.3331, 0.9988, 0.056], ["Ga", 0.1647, 0.1662, 0.055], ["Ga", 0.333, 0.4995, 0.0548], ["Ga", 0.4991, 0.833, 0.0558], ["Ga", 0.5001, 0.3341, 0.0566], ["Ga", 0.6674, 0.666, 0.0549], ["Ga", 0.8325, 0.9993, 0.0558], ["Ga", 0.6654, 0.1658, 0.056], ["Ga", 0.8332, 0.501, 0.0551], ["Ga", 0.9984, 0.8326, 0.0548], ["Ga", 0.0001, 0.3328, 0.0551], ["N", 0.0, 0.5, 0.0689], ["N", 0.1667, 0.8333, 0.0689], ["N", 0.0, 0.0, 0.0689], ["N", 0.1667, 0.3333, 0.0689], ["N", 0.3333, 0.6667, 0.0689], ["N", 0.3333, 0.1667, 0.0689], ["N", 0.5, 0.5, 0.0689], ["N", 0.6667, 0.8333, 0.0689], ["N", 0.5, 0.0, 0.0689], ["N", 0.6667, 0.3333, 0.0689], ["N", 0.8333, 0.6667, 0.0689], ["N", 0.8333, 0.1667, 0.0689], ["Ga", 0.0, 0.5, 0.1106], ["Ga", 0.1667, 0.8333, 0.1106], ["Ga", 0.0, 0.0, 0.1106], ["Ga", 0.1667, 0.3333, 0.1106], ["Ga", 0.3333, 0.6667, 0.1106], ["Ga", 0.3333, 0.1667, 0.1106], ["Ga", 0.5, 0.5, 0.1106], ["Ga", 0.6667, 0.8333, 0.1106], ["Ga", 0.5, 0.0, 0.1106], ["Ga", 0.6667, 0.3333, 0.1106], ["Ga", 0.8333, 0.6667, 0.1106], ["Ga", 0.8333, 0.1667, 0.1106], ["N", 0.1667, 0.6667, 0.1242], ["N", 0.3333, 1.0, 0.1242], ["N", 0.1667, 0.1667, 0.1242], ["N", 0.3333, 0.5, 0.1242], ["N", 0.5, 0.8333, 0.1242], ["N", 0.5, 0.3333, 0.1242], ["N", 0.6667, 0.6667, 0.1242], ["N", 0.8333, 1.0, 0.1242], ["N", 0.6667, 0.1667, 0.1242], ["N", 0.8333, 0.5, 0.1242], ["N", 0.0, 0.8333, 0.1242], ["N", 1.0, 0.3333, 0.1242], ["Ga", 0.1667, 0.6667, 0.1659], ["Ga", 0.3333, 1.0, 0.1659], ["Ga", 0.1667, 0.1667, 0.1659], ["Ga", 0.3333, 0.5, 0.1659], ["Ga", 0.5, 0.8333, 0.1659], ["Ga", 0.5, 0.3333, 0.1659], ["Ga", 0.6667, 0.6667, 0.1659], ["Ga", 0.8333, 1.0, 0.1659], ["Ga", 0.6667, 0.1667, 0.1659], ["Ga", 0.8333, 0.5, 0.1659], ["Ga", 0.0, 0.8333, 0.1659], ["Ga", 1.0, 0.3333, 0.1659], ["N", 0.0, 0.5, 0.1795], ["N", 0.1667, 0.8333, 0.1795], ["N", 0.0, 0.0, 0.1795], ["N", 0.1667, 0.3333, 0.1795], ["N", 0.3333, 0.6667, 0.1795], ["N", 0.3333, 0.1667, 0.1795], ["N", 0.5, 0.5, 0.1795], ["N", 0.6667, 0.8333, 0.1795], ["N", 0.5, 0.0, 0.1795], ["N", 0.6667, 0.3333, 0.1795], ["N", 0.8333, 0.6667, 0.1795], ["N", 0.8333, 0.1667, 0.1795], ["Ga", 0.0, 0.5, 0.2212], ["Ga", 0.1667, 0.8333, 0.2212], ["Ga", 0.0, 0.0, 0.2212], ["Ga", 0.1667, 0.3333, 0.2212], ["Ga", 0.3333, 0.6667, 0.2212], ["Ga", 0.3333, 0.1667, 0.2212], ["Ga", 0.5, 0.5, 0.2212], ["Ga", 0.6667, 0.8333, 0.2212], ["Ga", 0.5, 0.0, 0.2212], ["Ga", 0.6667, 0.3333, 0.2212], ["Ga", 0.8333, 0.6667, 0.2212], ["Ga", 0.8333, 0.1667, 0.2212], ["N", 0.1667, 0.6667, 0.2348], ["N", 0.3333, 1.0, 0.2348], ["N", 0.1667, 0.1667, 0.2348], ["N", 0.3333, 0.5, 0.2348], ["N", 0.5, 0.8333, 0.2348], ["N", 0.5, 0.3333, 0.2348], ["N", 0.6667, 0.6667, 0.2348], ["N", 0.8333, 1.0, 0.2348], ["N", 0.6667, 0.1667, 0.2348], ["N", 0.8333, 0.5, 0.2348], ["N", 0.0, 0.8333, 0.2348], ["N", 1.0, 0.3333, 0.2348], ["H", 0.3333, 1.0, 0.2565], ["H", 0.1667, 0.1667, 0.2565], ["H", 0.3333, 0.5, 0.2565], ["H", 0.5, 0.8333, 0.2565], ["H", 0.6667, 0.6667, 0.2565], ["H", 0.6667, 0.1667, 0.2565], ["H", 0.8333, 0.5, 0.2565], ["H", 0.0, 0.8333, 0.2565], ["H", 1.0, 0.3333, 0.2565], ["O", 0.8344, 0.1341, 0.6378], ["O", 0.1055, 0.0849, 0.7819], ["O", 0.6438, 0.9742, 0.7071], ["Nd", 0.9863, 0.3458, 0.6608], ["O", 0.8087, 0.2267, 0.8378], ["O", 0.3424, 0.2054, 0.8166], ["Si", 0.6535, 0.336, 0.6708], ["Nd", 0.5101, 0.076, 0.9114], ["O", 0.2794, 0.1382, 0.6407], ["Si", 0.6817, 0.6715, 0.6469], ["Si", 0.9057, 0.4896, 0.7657], ["O", 0.8389, 0.6618, 0.9577], ["Nd", 0.5297, 0.739, 0.8666], ["Nd", 0.806, 0.9685, 0.6736], ["O", 0.9448, 0.4332, 0.9597], ["O", 0.3229, 0.0808, 0.8852], ["O", 0.8559, 0.5931, 0.8369], ["Nd", 0.7003, 0.5904, 0.9182], ["Si", 0.9382, 0.9626, 0.7759], ["Si", 0.6452, 0.0966, 0.8407], ["O", 0.4731, 0.9493, 0.6364], ["O", 0.5603, 0.747, 0.7802], ["O", 0.6931, 0.1898, 0.74], ["Nd", 0.3758, 0.3214, 0.8755], ["O", 0.1709, 0.3352, 0.9585], ["Nd", 0.1602, 0.7003, 0.8189], ["O", 0.1635, 0.8747, 0.9614], ["O", 0.1905, 0.5129, 0.6853], ["O", 0.1787, 0.354, 0.6355], ["O", 0.6538, 0.6459, 0.8363], ["O", 0.6384, 0.3061, 0.6372], ["Si", 0.9316, 0.3359, 0.8149], ["O", 0.2743, 0.3696, 0.7259], ["Nd", 0.6009, 0.9805, 0.7687], ["O", 0.5485, 0.1722, 0.8378], ["O", 0.5973, 0.4097, 0.8136], ["O", 0.2759, 0.8491, 0.9049], ["O", 0.9393, 0.8479, 0.7538], ["O", 0.1021, 0.1643, 0.6773], ["O", 0.8081, 0.6538, 0.6327], ["O", 0.5323, 0.5313, 0.6382], ["O", 0.9564, 0.9967, 0.9606], ["O", 0.5331, 0.8574, 0.917], ["O", 0.9589, 0.2436, 0.9233], ["Si", 0.2032, 0.9143, 0.8848], ["Si", 0.4867, 0.8235, 0.9502], ["Nd", 0.9208, 0.8359, 0.8533], ["O", 0.1625, 0.711, 0.7141], ["O", 0.1281, 0.9401, 0.6788], ["O", 0.0191, 0.6459, 0.7775], ["Si", 0.5009, 0.3233, 0.9526], ["O", 0.7577, 0.8127, 0.8917], ["Nd", 0.1602, 0.065, 0.9373], ["O", 0.5271, 0.5187, 0.7456], ["O", 0.3436, 0.7846, 0.7782], ["O", 0.3616, 0.1865, 0.9649], ["O", 0.6099, 0.9823, 0.8168], ["O", 0.8464, 0.383, 0.7934], ["O", 0.6344, 0.314, 0.9637], ["O", 0.6765, 0.808, 0.634], ["Nd", 0.7176, 0.6564, 0.7787], ["Si", 0.3448, 0.7935, 0.6448], ["O", 0.7392, 0.7212, 0.6786], ["O", 0.9944, 0.9748, 0.6362], ["Si", 0.3803, 0.5163, 0.7416], ["O", 0.0287, 0.4643, 0.8365], ["O", 0.7972, 0.4618, 0.6824], ["O", 0.3589, 0.7897, 0.6794], ["O", 0.4898, 0.9676, 0.961], ["Nd", 0.0388, 0.2717, 0.7491], ["O", 0.5148, 0.1768, 0.7814], ["Si", 0.3977, 0.6781, 0.7898], ["O", 0.3639, 0.659, 0.8237], ["Si", 0.2666, 0.6585, 0.7026], ["O", 0.1011, 0.0517, 0.8395], ["O", 0.0117, 0.2774, 0.7971], ["O", 0.4955, 0.3093, 0.9184], ["Si", 0.5028, 0.236, 0.8114], ["O", 0.8652, 0.8719, 0.8043], ["O", 0.1462, 0.4968, 0.9138], ["Nd", 0.3254, 0.3918, 0.6724], ["O", 0.6263, 0.8197, 0.9625], ["O", 0.9885, 0.5256, 0.6358], ["O", 0.9807, 0.4356, 0.7441], ["O", 0.1948, 0.2714, 0.907], ["O", 0.3146, 0.5255, 0.7726], ["Si", 0.8554, 0.2866, 0.9422], ["O", 0.8826, 0.1988, 0.7019], ["Nd", 0.3802, 0.0366, 0.6807], ["Si", 0.7196, 0.1417, 0.7097], ["O", 0.4792, 0.5486, 0.889], ["O", 0.907, 0.5992, 0.9027], ["O", 0.5076, 0.3158, 0.6848], ["O", 0.7689, 0.4943, 0.7539], ["O", 0.065, 0.9066, 0.8998], ["Nd", 0.1693, 0.8644, 0.7515], ["O", 0.3818, 0.6453, 0.7227], ["O", 0.1429, 0.8232, 0.8562], ["O", 0.2, 0.9321, 0.801], ["O", 0.2047, 0.8066, 0.6372], ["O", 0.367, 0.0564, 0.7267], ["Si", 0.1331, 0.3544, 0.9255], ["O", 0.5135, 0.4718, 0.9613], ["O", 0.3407, 0.6907, 0.9603], ["O", 0.7858, 0.1501, 0.9628], ["O", 0.6457, 0.192, 0.6851], ["O", 0.7518, 0.2741, 0.9166], ["O", 0.8537, 0.0324, 0.7615], ["Nd", 0.5493, 0.3009, 0.7388], ["Si", 0.1256, 0.0571, 0.6579], ["Nd", 0.0922, 0.6716, 0.9346], ["O", 0.3451, 0.6613, 0.6319], ["Nd", 0.7953, 0.9751, 0.9268], ["O", 0.6455, 0.4324, 0.8696], ["Si", 0.6875, 0.5201, 0.8402], ["Nd", 0.9738, 0.6809, 0.6698], ["O", 0.6215, 0.0327, 0.8724], ["Si", 0.1849, 0.065, 0.811], ["Nd", 0.8755, 0.4258, 0.8756]]}, "structure_after_r2scan": {"lattice_angstrom": [[9.567, 5.524, 0.0], [-9.567, 5.524, 0.0], [0.0, 0.0, 46.972]], "sites_fractional": [["Ga", 0.0013, 0.506, 0.598], ["Ga", 0.1737, 0.8301, 0.5972], ["Ga", 0.0021, 0.9971, 0.5978], ["Ga", 0.1725, 0.3369, 0.5979], ["Ga", 0.3366, 0.6629, 0.5938], ["Ga", 0.3307, 0.165, 0.6002], ["Ga", 0.506, 0.5052, 0.5991], ["Ga", 0.6692, 0.835, 0.5957], ["Ga", 0.503, 0.0001, 0.5975], ["Ga", 0.6684, 0.334, 0.5989], ["Ga", 0.8345, 0.6647, 0.5935], ["Ga", 0.8386, 0.1645, 0.5995], ["N", 0.169, 0.6651, 0.5822], ["N", 0.336, 0.0031, 0.5846], ["N", 0.1674, 0.1659, 0.5847], ["N", 0.3407, 0.4986, 0.583], ["N", 0.5045, 0.8362, 0.5825], ["N", 0.4984, 0.3328, 0.5862], ["N", 0.6671, 0.6668, 0.5825], ["N", 0.8384, 0.9999, 0.5836], ["N", 0.6707, 0.167, 0.5854], ["N", 0.8318, 0.4965, 0.5829], ["N", 0.0069, 0.8326, 0.5839], ["N", 0.0027, 0.3364, 0.5851], ["Ga", 0.1661, 0.6662, 0.5415], ["Ga", 0.3338, 0.001, 0.5426], ["Ga", 0.1671, 0.1668, 0.5428], ["Ga", 0.3345, 0.4991, 0.5418], ["Ga", 0.5011, 0.8344, 0.5415], ["Ga", 0.4993, 0.3333, 0.5434], ["Ga", 0.6654, 0.6662, 0.5415], ["Ga", 0.8344, 0.0006, 0.5422], ["Ga", 0.6677, 0.1668, 0.5431], ["Ga", 0.8331, 0.4985, 0.5418], ["Ga", 0.0018, 0.8341, 0.542], ["Ga", 0.0003, 0.3339, 0.5431], ["N", 0.0, 0.5, 0.5284], ["N", 0.1667, 0.8333, 0.5284], ["N", 0.0, 0.0, 0.5284], ["N", 0.1667, 0.3333, 0.5284], ["N", 0.3333, 0.6667, 0.5284], ["N", 0.3333, 0.1667, 0.5284], ["N", 0.5, 0.5, 0.5284], ["N", 0.6667, 0.8333, 0.5284], ["N", 0.5, 0.0, 0.5284], ["N", 0.6667, 0.3333, 0.5284], ["N", 0.8333, 0.6667, 0.5284], ["N", 0.8333, 0.1667, 0.5284], ["Ga", 0.0, 0.5, 0.4867], ["Ga", 0.1667, 0.8333, 0.4867], ["Ga", 0.0, 0.0, 0.4867], ["Ga", 0.1667, 0.3333, 0.4867], ["Ga", 0.3333, 0.6667, 0.4867], ["Ga", 0.3333, 0.1667, 0.4867], ["Ga", 0.5, 0.5, 0.4867], ["Ga", 0.6667, 0.8333, 0.4867], ["Ga", 0.5, 0.0, 0.4867], ["Ga", 0.6667, 0.3333, 0.4867], ["Ga", 0.8333, 0.6667, 0.4867], ["Ga", 0.8333, 0.1667, 0.4867], ["N", 0.1667, 0.6667, 0.4731], ["N", 0.3333, 1.0, 0.4731], ["N", 0.1667, 0.1667, 0.4731], ["N", 0.3333, 0.5, 0.4731], ["N", 0.5, 0.8333, 0.4731], ["N", 0.5, 0.3333, 0.4731], ["N", 0.6667, 0.6667, 0.4731], ["N", 0.8333, 1.0, 0.4731], ["N", 0.6667, 0.1667, 0.4731], ["N", 0.8333, 0.5, 0.4731], ["N", 0.0, 0.8333, 0.4731], ["N", 1.0, 0.3333, 0.4731], ["Ga", 0.1667, 0.6667, 0.4315], ["Ga", 0.3333, 1.0, 0.4315], ["Ga", 0.1667, 0.1667, 0.4315], ["Ga", 0.3333, 0.5, 0.4315], ["Ga", 0.5, 0.8333, 0.4315], ["Ga", 0.5, 0.3333, 0.4315], ["Ga", 0.6667, 0.6667, 0.4315], ["Ga", 0.8333, 1.0, 0.4315], ["Ga", 0.6667, 0.1667, 0.4315], ["Ga", 0.8333, 0.5, 0.4315], ["Ga", 0.0, 0.8333, 0.4315], ["Ga", 1.0, 0.3333, 0.4315], ["N", 0.0, 0.5, 0.4178], ["N", 0.1667, 0.8333, 0.4178], ["N", 0.0, 0.0, 0.4178], ["N", 0.1667, 0.3333, 0.4178], ["N", 0.3333, 0.6667, 0.4178], ["N", 0.3333, 0.1667, 0.4178], ["N", 0.5, 0.5, 0.4178], ["N", 0.6667, 0.8333, 0.4178], ["N", 0.5, 0.0, 0.4178], ["N", 0.6667, 0.3333, 0.4178], ["N", 0.8333, 0.6667, 0.4178], ["N", 0.8333, 0.1667, 0.4178], ["Ga", 0.0, 0.5, 0.3762], ["Ga", 0.1667, 0.8333, 0.3762], ["Ga", 0.0, 0.0, 0.3762], ["Ga", 0.1667, 0.3333, 0.3762], ["Ga", 0.3333, 0.6667, 0.3762], ["Ga", 0.3333, 0.1667, 0.3762], ["Ga", 0.5, 0.5, 0.3762], ["Ga", 0.6667, 0.8333, 0.3762], ["Ga", 0.5, 0.0, 0.3762], ["Ga", 0.6667, 0.3333, 0.3762], ["Ga", 0.8333, 0.6667, 0.3762], ["Ga", 0.8333, 0.1667, 0.3762], ["N", 0.1667, 0.6667, 0.3625], ["N", 0.3333, 1.0, 0.3625], ["N", 0.1667, 0.1667, 0.3625], ["N", 0.3333, 0.5, 0.3625], ["N", 0.5, 0.8333, 0.3625], ["N", 0.5, 0.3333, 0.3625], ["N", 0.6667, 0.6667, 0.3625], ["N", 0.8333, 1.0, 0.3625], ["N", 0.6667, 0.1667, 0.3625], ["N", 0.8333, 0.5, 0.3625], ["N", 0.0, 0.8333, 0.3625], ["N", 1.0, 0.3333, 0.3625], ["H", 0.3333, 1.0, 0.3408], ["H", 0.1667, 0.1667, 0.3408], ["H", 0.3333, 0.5, 0.3408], ["H", 0.5, 0.8333, 0.3408], ["H", 0.6667, 0.6667, 0.3408], ["H", 0.6667, 0.1667, 0.3408], ["H", 0.8333, 0.5, 0.3408], ["H", 0.0, 0.8333, 0.3408], ["H", 1.0, 0.3333, 0.3408], ["Ga", 0.9902, 0.4899, 0.9985], ["Ga", 0.16, 0.8314, 0.0004], ["Ga", 0.9932, 0.9987, 0.9998], ["Ga", 0.1668, 0.3353, 0.9983], ["Ga", 0.3327, 0.6682, 0.9991], ["Ga", 0.3348, 0.1697, 0.0034], ["Ga", 0.5009, 0.501, 0.9991], ["Ga", 0.662, 0.8319, 0.0017], ["Ga", 0.4972, 0.0021, 0.9998], ["Ga", 0.6644, 0.3337, 0.0017], ["Ga", 0.8305, 0.6711, 0.996], ["Ga", 0.8259, 0.1642, 0.0006], ["N", 0.1604, 0.6599, 0.0117], ["N", 0.3304, 0.9987, 0.0139], ["N", 0.1638, 0.1671, 0.013], ["N", 0.3341, 0.5023, 0.0125], ["N", 0.4956, 0.8345, 0.0143], ["N", 0.4994, 0.3366, 0.0155], ["N", 0.6641, 0.6667, 0.0133], ["N", 0.8286, 0.9999, 0.0138], ["N", 0.6622, 0.166, 0.0145], ["N", 0.8326, 0.5034, 0.0124], ["N", 0.9945, 0.8337, 0.0137], ["N", 0.997, 0.3294, 0.013], ["Ga", 0.1657, 0.6651, 0.0544], ["Ga", 0.3333, 0.9994, 0.0554], ["Ga", 0.1655, 0.1668, 0.055], ["Ga", 0.3341, 0.5005, 0.0545], ["Ga", 0.4992, 0.8335, 0.0554], ["Ga", 0.5005, 0.3347, 0.0561], ["Ga", 0.6668, 0.6661, 0.0548], ["Ga", 0.833, 0.0001, 0.0554], ["Ga", 0.6658, 0.1663, 0.0556], ["Ga", 0.834, 0.5018, 0.0544], ["Ga", 0.9983, 0.8328, 0.0548], ["Ga", 0.0, 0.3331, 0.0548], ["N", 0.0, 0.5, 0.0689], ["N", 0.1667, 0.8333, 0.0689], ["N", 0.0, 0.0, 0.0689], ["N", 0.1667, 0.3333, 0.0689], ["N", 0.3333, 0.6667, 0.0689], ["N", 0.3333, 0.1667, 0.0689], ["N", 0.5, 0.5, 0.0689], ["N", 0.6667, 0.8333, 0.0689], ["N", 0.5, 0.0, 0.0689], ["N", 0.6667, 0.3333, 0.0689], ["N", 0.8333, 0.6667, 0.0689], ["N", 0.8333, 0.1667, 0.0689], ["Ga", 0.0, 0.5, 0.1106], ["Ga", 0.1667, 0.8333, 0.1106], ["Ga", 0.0, 0.0, 0.1106], ["Ga", 0.1667, 0.3333, 0.1106], ["Ga", 0.3333, 0.6667, 0.1106], ["Ga", 0.3333, 0.1667, 0.1106], ["Ga", 0.5, 0.5, 0.1106], ["Ga", 0.6667, 0.8333, 0.1106], ["Ga", 0.5, 0.0, 0.1106], ["Ga", 0.6667, 0.3333, 0.1106], ["Ga", 0.8333, 0.6667, 0.1106], ["Ga", 0.8333, 0.1667, 0.1106], ["N", 0.1667, 0.6667, 0.1242], ["N", 0.3333, 1.0, 0.1242], ["N", 0.1667, 0.1667, 0.1242], ["N", 0.3333, 0.5, 0.1242], ["N", 0.5, 0.8333, 0.1242], ["N", 0.5, 0.3333, 0.1242], ["N", 0.6667, 0.6667, 0.1242], ["N", 0.8333, 1.0, 0.1242], ["N", 0.6667, 0.1667, 0.1242], ["N", 0.8333, 0.5, 0.1242], ["N", 0.0, 0.8333, 0.1242], ["N", 1.0, 0.3333, 0.1242], ["Ga", 0.1667, 0.6667, 0.1659], ["Ga", 0.3333, 1.0, 0.1659], ["Ga", 0.1667, 0.1667, 0.1659], ["Ga", 0.3333, 0.5, 0.1659], ["Ga", 0.5, 0.8333, 0.1659], ["Ga", 0.5, 0.3333, 0.1659], ["Ga", 0.6667, 0.6667, 0.1659], ["Ga", 0.8333, 1.0, 0.1659], ["Ga", 0.6667, 0.1667, 0.1659], ["Ga", 0.8333, 0.5, 0.1659], ["Ga", 0.0, 0.8333, 0.1659], ["Ga", 1.0, 0.3333, 0.1659], ["N", 0.0, 0.5, 0.1795], ["N", 0.1667, 0.8333, 0.1795], ["N", 0.0, 0.0, 0.1795], ["N", 0.1667, 0.3333, 0.1795], ["N", 0.3333, 0.6667, 0.1795], ["N", 0.3333, 0.1667, 0.1795], ["N", 0.5, 0.5, 0.1795], ["N", 0.6667, 0.8333, 0.1795], ["N", 0.5, 0.0, 0.1795], ["N", 0.6667, 0.3333, 0.1795], ["N", 0.8333, 0.6667, 0.1795], ["N", 0.8333, 0.1667, 0.1795], ["Ga", 0.0, 0.5, 0.2212], ["Ga", 0.1667, 0.8333, 0.2212], ["Ga", 0.0, 0.0, 0.2212], ["Ga", 0.1667, 0.3333, 0.2212], ["Ga", 0.3333, 0.6667, 0.2212], ["Ga", 0.3333, 0.1667, 0.2212], ["Ga", 0.5, 0.5, 0.2212], ["Ga", 0.6667, 0.8333, 0.2212], ["Ga", 0.5, 0.0, 0.2212], ["Ga", 0.6667, 0.3333, 0.2212], ["Ga", 0.8333, 0.6667, 0.2212], ["Ga", 0.8333, 0.1667, 0.2212], ["N", 0.1667, 0.6667, 0.2348], ["N", 0.3333, 1.0, 0.2348], ["N", 0.1667, 0.1667, 0.2348], ["N", 0.3333, 0.5, 0.2348], ["N", 0.5, 0.8333, 0.2348], ["N", 0.5, 0.3333, 0.2348], ["N", 0.6667, 0.6667, 0.2348], ["N", 0.8333, 1.0, 0.2348], ["N", 0.6667, 0.1667, 0.2348], ["N", 0.8333, 0.5, 0.2348], ["N", 0.0, 0.8333, 0.2348], ["N", 1.0, 0.3333, 0.2348], ["H", 0.3333, 1.0, 0.2565], ["H", 0.1667, 0.1667, 0.2565], ["H", 0.3333, 0.5, 0.2565], ["H", 0.5, 0.8333, 0.2565], ["H", 0.6667, 0.6667, 0.2565], ["H", 0.6667, 0.1667, 0.2565], ["H", 0.8333, 0.5, 0.2565], ["H", 0.0, 0.8333, 0.2565], ["H", 1.0, 0.3333, 0.2565], ["O", 0.86, 0.1525, 0.6378], ["O", 0.1537, 0.1132, 0.7826], ["O", 0.6758, 0.9968, 0.7062], ["Nd", 0.0182, 0.3664, 0.6605], ["O", 0.8675, 0.2519, 0.8426], ["O", 0.3903, 0.2305, 0.8181], ["Si", 0.668, 0.3515, 0.671], ["Nd", 0.5416, 0.0971, 0.9081], ["O", 0.2995, 0.1469, 0.641], ["Si", 0.6956, 0.6892, 0.6478], ["Si", 0.9441, 0.5081, 0.7696], ["O", 0.8162, 0.6873, 0.9583], ["Nd", 0.5648, 0.7597, 0.8668], ["Nd", 0.8364, 0.9939, 0.6729], ["O", 0.9625, 0.4476, 0.958], ["O", 0.3765, 0.1017, 0.8772], ["O", 0.8796, 0.6263, 0.8386], ["Nd", 0.7144, 0.6028, 0.9167], ["Si", 0.9847, 0.993, 0.7762], ["Si", 0.6986, 0.1314, 0.84], ["O", 0.4733, 0.9617, 0.6364], ["O", 0.6072, 0.785, 0.7781], ["O", 0.7255, 0.2171, 0.7376], ["Nd", 0.3878, 0.3285, 0.8773], ["O", 0.1856, 0.3625, 0.9603], ["Nd", 0.2094, 0.7324, 0.8195], ["O", 0.15, 0.8353, 0.9622], ["O", 0.218, 0.5257, 0.686], ["O", 0.198, 0.3638, 0.636], ["O", 0.6835, 0.6846, 0.8357], ["O", 0.6508, 0.3309, 0.6373], ["Si", 0.9847, 0.3694, 0.8195], ["O", 0.3139, 0.395, 0.7269], ["Nd", 0.6389, 0.0163, 0.7672], ["O", 0.622, 0.2278, 0.837], ["O", 0.6335, 0.4495, 0.8124], ["O", 0.2866, 0.8967, 0.9099], ["O", 0.981, 0.8735, 0.7547], ["O", 0.1255, 0.1707, 0.6779], ["O", 0.8167, 0.6657, 0.6324], ["O", 0.543, 0.5476, 0.6404], ["O", 0.9827, 0.0103, 0.9605], ["O", 0.5494, 0.8774, 0.9159], ["O", 0.9779, 0.2464, 0.924], ["Si", 0.2359, 0.9505, 0.882], ["Si", 0.5028, 0.8447, 0.9492], ["Nd", 0.9537, 0.8655, 0.8522], ["O", 0.1944, 0.7208, 0.7188], ["O", 0.1556, 0.9479, 0.6796], ["O", 0.0609, 0.6652, 0.7809], ["Si", 0.5048, 0.3269, 0.9512], ["O", 0.7832, 0.8278, 0.8922], ["Nd", 0.1711, 0.0258, 0.9387], ["O", 0.5716, 0.5479, 0.745], ["O", 0.3895, 0.8209, 0.7769], ["O", 0.3619, 0.1913, 0.9636], ["O", 0.6706, 0.0329, 0.8136], ["O", 0.8876, 0.4006, 0.7975], ["O", 0.6373, 0.3176, 0.9631], ["O", 0.6911, 0.8256, 0.6349], ["Nd", 0.7601, 0.689, 0.7779], ["Si", 0.3467, 0.8052, 0.6449], ["O", 0.769, 0.7454, 0.6784], ["O", 0.0138, 0.9786, 0.6375], ["Si", 0.4248, 0.5458, 0.7408], ["O", 0.0659, 0.5064, 0.8401], ["O", 0.8034, 0.4822, 0.6843], ["O", 0.367, 0.8055, 0.6794], ["O", 0.4981, 0.9842, 0.96], ["Nd", 0.0958, 0.3074, 0.7557], ["O", 0.5636, 0.2157, 0.7812], ["Si", 0.4457, 0.7161, 0.7884], ["O", 0.4117, 0.701, 0.8226], ["Si", 0.2927, 0.6726, 0.7033], ["O", 0.1472, 0.076, 0.8396], ["O", 0.082, 0.327, 0.8029], ["O", 0.5114, 0.3139, 0.9171], ["Si", 0.5539, 0.2748, 0.8113], ["O", 0.9081, 0.9009, 0.8044], ["O", 0.1722, 0.4956, 0.9125], ["Nd", 0.3407, 0.394, 0.6743], ["O", 0.6419, 0.844, 0.9624], ["O", 0.9909, 0.5289, 0.6365], ["O", 0.0141, 0.4487, 0.748], ["O", 0.2195, 0.2689, 0.9109], ["O", 0.3618, 0.5608, 0.7719], ["Si", 0.8761, 0.2993, 0.9403], ["O", 0.9108, 0.2215, 0.6988], ["Nd", 0.4076, 0.0515, 0.6839], ["Si", 0.7501, 0.1651, 0.7076], ["O", 0.4993, 0.5629, 0.8885], ["O", 0.9338, 0.6169, 0.9051], ["O", 0.5196, 0.3212, 0.6863], ["O", 0.8078, 0.5162, 0.7582], ["O", 0.1033, 0.9656, 0.8934], ["Nd", 0.2087, 0.8805, 0.7529], ["O", 0.4218, 0.668, 0.7204], ["O", 0.17, 0.8326, 0.8577], ["O", 0.2469, 0.9568, 0.8018], ["O", 0.202, 0.8079, 0.6365], ["O", 0.4017, 0.071, 0.7295], ["Si", 0.1532, 0.3538, 0.9266], ["O", 0.5147, 0.4736, 0.9601], ["O", 0.3582, 0.7073, 0.9593], ["O", 0.7977, 0.1637, 0.9614], ["O", 0.6685, 0.2083, 0.683], ["O", 0.7784, 0.2934, 0.914], ["O", 0.9101, 0.0743, 0.7624], ["Nd", 0.5959, 0.334, 0.7392], ["Si", 0.1489, 0.0624, 0.6587], ["Nd", 0.1328, 0.6679, 0.9299], ["O", 0.3507, 0.6743, 0.6322], ["Nd", 0.8188, 0.9855, 0.9284], ["O", 0.6643, 0.4622, 0.8689], ["Si", 0.7105, 0.555, 0.84], ["Nd", 0.978, 0.6954, 0.6677], ["O", 0.6467, 0.0467, 0.8699], ["Si", 0.2334, 0.0909, 0.8114], ["Nd", 0.8828, 0.4552, 0.8726]]}, "definitions": "The barrier for holes is the channel's valence edge less the insulator's, and that for electrons is the insulator's conduction edge less the channel's. By our own rule, the glass's valence edge passes over one filled level for every 20 anions, which in oxides usually puts it 0.2 to 0.7 eV under the highest, and with nitrogen can put it further. Its conduction edge passes over up to as many empty levels that are spread over fewer than ten atoms.", "run_times": ["r²SCAN and HSE06 on the channel's crystal in our DFT code (4 atoms): 11 s on 16 vCPUs (Intel Xeon).", "melt, quench and vibrations of the glass with PET-MAD, 6 runs (99 atoms): 1,930 to 2,028 s each on 4 vCPUs (AMD EPYC).", "r²SCAN relaxation of the glass in our DFT code, 6 runs (99 atoms): 196 to 910 s each on 16 vCPUs (Intel Xeon).", "levels of the glass in our DFT code, once with HSE06 and twice with dielectric-dependent PBE0, 6 runs (99 atoms): 244 to 533 s each on 16 vCPUs (Intel Xeon).", "melt and quench of the insulator on the channel with PET-MAD, 10 runs (287 atoms): 905 to 2,246 s each on 16 vCPUs (AMD EPYC, Intel Xeon).", "r²SCAN relaxation of the stack in our DFT code, 10 runs (377 atoms): 560 to 1,309 s each on 16 vCPUs (Intel Xeon)."]}